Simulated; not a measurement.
{"formula": "Cu2ZrTe2S", "space_group": "C2/m", "property": "lattice thermal conductivity", "of": {"temperature_K": 600}, "method": {"name": "the phonons' Boltzmann equation with three-phonon, four-phonon and isotope scattering, and wave-like tunnelling between branches, on forces from r²SCAN", "program": "The DFT code, phono3py 4.13 and FourPhonon 1.3, with our own scripts for the force constants", "known_error": "In our tests near 300 K, some in PBEsol, crystals that were too anharmonic for this method or had imaginary modes came out at 0.3 to 4 times the measured value."}, "notes": ["Te and S are ordered here on sites with like surroundings, over which a real sample may mix them at random. The conductivity is the ordered model's. Scattering by disorder is left out, so the disordered alloy's may be several times lower, above all where it mixes unlike masses.", "An element's sites are numbered in the order in which the structure lists them.", "Wavevectors q are in the reciprocal axes of the conventional cell.", "The values leave out spin–orbit coupling.", "The remaining notes are on the crystal's structure and ground state.", "r²SCAN puts Cu's and Ag's filled d levels too high, so such a compound's gap is typically 0.6 to 1.1 eV too narrow, and can close."], "caution": "Some of these results are doubtful; see the notes after them.", "structure": {"cell": {"a": 19.664, "b": 4.011, "c": 7.251, "beta": 98.59}, "sites": [["Cu", "4i", 0.0419, 0, 0.1623], ["Cu", "4i", 0.2868, 0, 0.5774], ["Zr", "4i", 0.3614, 0, 0.9519], ["Te", "4i", 0.25, 0, 0.2182], ["Te", "4i", 0.4204, 0, 0.625], ["S", "4i", 0.0811, 0, 0.8781]], "relaxed_in": "r²SCAN", "starting_structure": "a calculated one from the Open Quantum Materials Database"}, "values": {"conductivity_W_per_m_K": null}, "ground_state": {"method": "r²SCAN", "program": "dft", "energy_above_hull_meV_per_atom": 9, "magnetic_order": "none"}, "notes_on_the_results": {"notes": ["The conductivity isn't settled, since in displacements as large as thermal motion's at 600 K the cubic forces are 30.3% of the harmonic ones, and we trust force constants of the lattice at rest only up to 30%. Its phonons' widths are on average 7.1% of their frequencies. The fitted force constants give no imaginary phonon.", "The solution itself came to 1.42 W/(m K), as a mean over directions. That and the figures below may be far off, and count as no values. In our tests, crystals that were too anharmonic mostly came out at 0.4 to 0.9 times their measured conductivities, but CuI at 4 times. The force constants were fitted to the forces in 118 randomly displaced supercells, with Born charges found by perturbation theory with r²SCAN.", "By direction, the solution came to 1.21 W/(m K) along a, 2.13 along b and 0.86 along c, and its principal values are 0.79, 1.35 and 2.13. The lowest lies 21° from c.", "The heat capacity is 1.73 MJ/(m³ K). In displacements as large as classical thermal motion's, the cubic forces are 30% of the harmonic ones. The strongest bonds set that figure, which says little of a loosely held atom. Over all the modes, most of which carry little heat, the phonons' widths are on average 7.1% of their frequencies, and would be 4.4% without four-phonon scattering. Four-phonon collisions make 13% of the scattering of those that carry the heat.", "Half of the heat is carried by phonons below 30 cm⁻¹, and nine tenths below 65, in a spectrum that reaches 315 and whose widest gap runs from 190 to 215. Half is carried by free paths of over 29 nm, in modes that hold 0.49% of the heat capacity. Half is carried by phonons that are faster than 1.9 km/s, and half by those that live longer than 14 ps. These medians follow whichever modes still carry the heat, so more scattering can raise them. Those figures are of the mean over directions. In the worst one, half of the heat is carried by modes that hold 0.15% of the heat capacity, and the carriers' velocities have a median component that way of 1.3 km/s, and their lifetimes a median of 19 ps. In the best, those are 0.60%, 1.5 km/s and 9.4 ps.", "By frequency, 23% of the heat is carried below 20 cm⁻¹, and from there, in steps of 10 cm⁻¹, the shares are 28, 17, 13, 7, 4, 2 and 1%, with 4% above 90. By branch, counted from the lowest at each wavevector, the first 6 carry 24, 31, 28, 7, 2 and 2%, and the other 30 together 7%.", "These are the 8 modes with the largest shares of the heat on this mesh of 810 wavevectors, each with its number of equivalent wavevectors, its frequency, speed and lifetime, and their joint share: branch 3 at q = (0, 1/15, 0), ×2, 24 cm⁻¹, 4.1 km/s, 52 ps, 4.7%; branch 3 at q = (0, 0, 1/9), ×2, 17 cm⁻¹, 3.4 km/s, 54 ps, 2.9%; branch 3 at q = (1/3, 0, 0), ×2, 23 cm⁻¹, 4.0 km/s, 33 ps, 2.9%; branch 2 at q = (1/3, 1/15, 0), ×4, 19 cm⁻¹, 2.3 km/s, 58 ps, 2.7%; branch 3 at q = (1/3, 1/15, 0), ×4, 30 cm⁻¹, 3.6 km/s, 23 ps, 2.6%; branch 2 at q = (0, 1/15, 1/9), ×4, 15 cm⁻¹, 2.1 km/s, 64 ps, 2.4%; branch 3 at q = (0, 1/15, 1/9), ×4, 27 cm⁻¹, 3.7 km/s, 16 ps, 2.0%; branch 3 at q = (1/3, 1/15, −1/9), ×4, 30 cm⁻¹, 3.2 km/s, 19 ps, 1.7%. The modes nearest Γ also stand for the longer waves that the mesh misses, so their shares, and those of the lowest frequencies, depend on the mesh.", "It would be 15% higher without four-phonon scattering, the same with one isotope of each element, and 1% lower by relaxation times, which treat every collision as resisting the flow. Tunnelling between modes gives 10% of it, or 0.14 W/(m K), which is left out of the shares of the heat above. Our own correction for the longest sound waves, which phono3py's mesh samples poorly, gives 14% of the conductivity. In grains of 100 nm, whose walls scatter every phonon, it is 1.02 W/(m K), or 72% as much. That includes 0.14 W/(m K) of tunnelling, which was calculated again with the walls' scattering added to the modes' widths. Of the heat in those grains, tunnelling aside, half is carried below 36 cm⁻¹ and nine tenths below 75, and the lowest three branches carry 75%. With tunnelling, the conductivity within such a grain is 0.81 W/(m K) along a, 1.60 along b and 0.59 along c. Tunnelling isn't calculated again for the mean values without four-phonon scattering and with one isotope of each element, but is held at 0.14 W/(m K).", "By the fitted force constants, the lowest optical mode at Γ is 41 cm⁻¹, moving the atoms mostly along b, with 53% of its kinetic energy on Te (49% on Te2), 28% on Cu (27% on Cu1) and 16% on Zr; and the lowest mode of the waves that double the cell, at the zone-boundary point q = (1, 0, 0), is 23 cm⁻¹, moving the atoms mostly along b, with 53% of its kinetic energy on Te (30% on Te1 and 23% on Te2), 28% on Cu (16% on Cu2 and 12% on Cu1) and 15% on Zr. Under 40 cm⁻¹ the fit can be off by tens of cm⁻¹, and can hide a weak instability. A mode can be low because its atoms are heavy, so these shares needn't show which atom is held most loosely.", "At 600 K its phonons are strongly damped. Heat then also shifts their frequencies, which is left out, and can change the value by a third or more.", "A separate calculation of its harmonic spectrum, by frozen waves, found no imaginary mode at its own wavevectors."]}, "run_times": {"this_property": ["Drawing of randomly displaced supercells: 2 s on 4 vCPUs (AMD EPYC).", "r²SCAN single point, 122 runs: from 13 s (36 atoms, 24 k-points) to 2.4 min (60 atoms, 40 k-points) on 16 vCPUs, summing to 1.7 h.", "r²SCAN DFPT permittivity and Born charges with their ground state (12 atoms, 135 k-points, 375-point k-mesh for the density and further k-points of its own for the field's response): 4.9 min on 16 vCPUs (Intel Xeon).", "phono3py and FourPhonon, phonon Boltzmann transport with three-phonon scattering and randomly sampled four-phonon processes, after a fit of force constants to given forces (12 atoms, 810 three-phonon q-points): 5.6 min on 16 vCPUs (Intel Xeon).", "Together these used 29 vCPU-hours."]}}